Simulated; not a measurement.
{"formula": "Y4NiCu3", "space_group": "Pmm2", "property": "plasma frequency and Fermi velocity", "method": {"name": "r²SCAN", "program": "The DFT code and BoltzTraP2 26.3.1", "known_error": "In our tests on 28 metals, its plasma frequencies missed the measured ones by 13% in the median and were mostly too high, most of all in the magnets Fe and FeSn, at 1.7 and 2.6 times the measured."}, "notes": ["BoltzTraP2 interpolated the bands from 536 irreducible k-points. The sums over the Fermi surface are at 300 K, without spin–orbit coupling. The plasma frequency is Drude's, unscreened. All electrons are taken to have one mean free path λ, which isn't calculated. Correlations that make electrons heavier are left out.", "The remaining notes are on the crystal's structure and ground state.", "The crystal lies 9 meV per atom above another structure of this formula, one built by analogy with a form of Nd₄NiCu₃, in space group Pm."], "structure": {"cell": {"a": 3.746, "b": 4.422, "c": 10.206}, "sites": [["Y", "1a", 0, 0, 0], ["Y", "1b", 0, 0.5, 0.2859], ["Y", "1c", 0.5, 0, 0.5131], ["Y", "1d", 0.5, 0.5, 0.7826], ["Ni", "1a", 0, 0, 0.717], ["Cu", "1b", 0, 0.5, 0.5757], ["Cu", "1c", 0.5, 0, 0.2145], ["Cu", "1d", 0.5, 0.5, 0.0747]], "relaxed_in": "r²SCAN", "starting_structure": "a calculated one from the Alexandria database"}, "values": {"plasma_frequency_eV": 3.62, "rms_fermi_velocity_1e5_m_per_s": 3.89, "resistivity_times_mean_free_path_1e-16_ohm_m2": 15.5, "lowest_plasma_frequency_eV": 2.72, "highest_plasma_frequency_eV": 4.02, "resistivity_times_mean_free_path_along_best_axis_1e-16_ohm_m2": 12.2, "resistivity_times_mean_free_path_along_worst_axis_1e-16_ohm_m2": 28.2}, "ground_state": {"method": "r²SCAN", "program": "dft", "energy_above_hull_meV_per_atom": 9, "magnetic_order": "none"}, "notes_on_the_results": {"notes": ["The plasma frequency is 4.02 eV along b, 3.98 along a and 2.72 along c, with a root mean square of 3.62. On their own k-mesh, these sums have 0.70 states per eV and atom at the Fermi level.", "The resistivity times λ is 12.2 × 10⁻¹⁶ Ω m² along b, 13.2 along a and 28.2 along c, with a harmonic mean of 15.5."]}, "run_times": {"this_property": ["r²SCAN single point with band energies (8 atoms, 288 k-points, bands at 90 k-points): 35 s on 4 vCPUs (Intel Xeon).", "r²SCAN single point with band energies, 4 runs (8 atoms, 288 k-points): from 12 s (bands at 225 k-points) to 24 s (bands at 320 k-points) on 16 vCPUs (AMD EPYC), summing to 78 s.", "BoltzTraP2, band interpolation and Boltzmann transport, 3 runs (8 atoms, 8 bands): from 4 s (90 irreducible k-points) to 4 s (536 irreducible k-points) on 4 vCPUs (Intel Xeon), summing to 12 s.", "Together these used 24 vCPU-minutes."]}}